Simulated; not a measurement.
{"formula": "ZnSO4", "space_group": "Pnma", "property": "point defect", "of": {"defect": "Ni on Zn's site"}, "method": {"name": "r²SCAN supercell at one k-point, searched from several starting structures in PBEsol, corrected for its size, and set against HSE06's band edges", "program": "VASP 6.6.1, with our DFT code for the band edges and the permittivity, and pydefect 0.10.1 for the correction", "known_error": "Twenty-nine levels of Ti to Cu, nearly all in tetrahedral semiconductors, were 0.2 eV from measured ones on average, but both in gaps of over 3.5 eV were 0.8 too high; formation energies were 0.5 eV off for Schottky and Frenkel pairs, nearly all in halides, and a like calculation of neutral oxygen vacancies was 0.8 eV off."}, "notes": ["An electron that might trap itself beside it wasn't sought. Only the nearest neighbours are listed, so longer bonds may be left out.", "The remaining notes are on the crystal's structure and ground state.", "The gap in r²SCAN is typically 20 to 30% too narrow, by our tests."], "caution": "Some of these results are doubtful; see the notes after them.", "structure": {"cell": {"a": 8.615, "b": 6.678, "c": 4.763}, "sites": [["Zn", "4a", 0, 0, 0], ["S", "4c", 0.1785, 0.25, 0.4709], ["O", "4c", 0.1261, 0.25, 0.7676], ["O", "4c", 0.353, 0.25, 0.453], ["O", "8d", 0.125, 0.0663, 0.3331]], "relaxed_in": "r²SCAN", "starting_structure": "a measured one from the Crystallography Open Database"}, "values": {"stable_charges": null, "transition_levels": null, "formation_energy_with_fermi_level_at_valence_band_top_eV": null, "formation_energy_with_fermi_level_in_mid_gap_eV": null}, "ground_state": {"method": "r²SCAN", "program": "our DFT code", "energy_above_hull_meV_per_atom": 0, "magnetic_order": "none"}, "notes_on_the_results": {"notes": ["By its imaginary polar vibration the perfect crystal would distort at 0 K, and these numbers are for the undistorted form.", "Charges from +2 to −2 were calculated, in a supercell of 96 atoms whose images lie 10.9 Å apart. There, at one mean-value k-point, away from Γ, VASP relaxed 26 defect structures with PBEsol, and then, with r²SCAN, the best at each charge that the defect held. A relaxation stops, often at its first step in the second functional, once it is predicted to gain under 4 meV more in the first or 8 meV in the second, and that gain is counted. One that runs out of steps may have up to 50 meV left. The size correction (after Kumagai and Oba) uses a static permittivity taken as 9 to 59 by axis. In our DFT code's perturbation theory with r²SCAN a polar vibration is imaginary, at 43i cm⁻¹, so the crystal has no static permittivity of its own, and that vibration is taken as real and very soft.", "The band edges are HSE06's, by our DFT code, 6.2 eV apart. Aligned by the mean electrostatic potential, HSE06's valence-band top lies 0.92 eV below r²SCAN's, and its conduction-band bottom 0.50 eV above r²SCAN's, whose gap is 4.81 eV with the supercell's settings. Unless it is said below, a deep level stays put while those edges move, so its depth changes by that edge's shift.", "The defect's levels aren't settled, since at a charge of −1 and −2 a run didn't finish or didn't settle.", "The study goes on without counting those runs of the defect, so none of the numbers below is settled. As the Fermi level rises through the gap, the defect's charge goes from +2 to +1, then 0, then −1. (+2/+1) lies 0.42 eV above the valence-band top and 5.81 eV below the conduction-band bottom. (+1/0) lies 1.04 eV above the valence-band top and 5.19 eV below the conduction-band bottom. (0/−1) lies 5.06 eV above the valence-band top and 1.17 eV below the conduction-band bottom.", "At a charge of 0, with two unpaired electrons and 88% of the atoms' spin on one Ni, it has 6 O at 1.96 to 2.21 Å, where Zn had 6 O at 1.97 to 2.28 Å. At a charge of −1, with one unpaired electron and 91% of the atoms' spin on one Ni, it has 4 O at 1.99 to 2.11 Å, where Zn had 6 O at 1.97 to 2.28 Å (of which 2 O are now 2.52 Å away). At a charge of +1, with one unpaired electron and 72% of the atoms' spin on one Ni, it has 6 O at 1.89 to 2.22 Å, where Zn had 6 O at 1.97 to 2.28 Å. At a charge of +2, it has 6 O at 1.88 to 2.04 Å, where Zn had 6 O at 1.97 to 2.28 Å.", "Formation energy, not settled: 0.05 eV with the Fermi level in mid-gap (−1.41 eV at the valence-band top and −1.12 eV at the conduction-band bottom), under the conditions of growth that favour the defect most, with chemical potentials, counted from the elements at 0 K, of −1.24 eV for Ni and −2.17 eV for Zn, in equilibrium with solid NiSO₄ from the Materials Project. Where the energy is below zero, the defect would form until it had moved the Fermi level.", "At a charge of −1 the defect can capture a hole from the valence-band top, which frees 5.06 eV. Its luminescence isn't settled, since its levels aren't, so these numbers are only for information. The atoms then move, by 3.6 amu^½ Å in mass-weighted distance, and give 1.20 eV to phonons, so the emission peaks at 3.86 eV. Of that relaxation, 0.58 eV is the correction for the cell's size, mostly for the ions' polarisation beyond it. The motion and its forces are only those within the cell. By the forces that set off that motion, the phonons' mean energy is 75 meV, and so the Huang–Rhys factor is 16. That makes the band 0.70 eV wide at half its height in the cold, and 0.74 eV at 300 K. The two states' parabolas cross 3.1 eV up, which is the classical barrier to capture without light. Any error in HSE06's gap passes into these energies.", "At a charge of −1 and −2 at least one starting structure didn't settle, or rearranged the whole cell, and is left out. Where Ni has a partly filled d or f shell, its levels are less sure, since r²SCAN misplaces such a shell. The spin isn't settled, since with three unpaired electrons the charge of +1 lies only about 0.07 eV higher than with one. At a charge of −2 a state with two unpaired electrons lay lowest in PBEsol, but had some of its charge in a band. So the one that was kept, with no unpaired electrons, may be an excited state, and that charge more stable than it seems.", "Another form of this crystal is 2 meV per atom lower, so this one may be unstable to a distortion that this supercell can't hold."]}, "run_times": {"this_property": ["Our DFT code, r²SCAN single point (24 atoms, 36 k-points): 9 s on 4 vCPUs (Intel Xeon 6975P-C).", "Our DFT code, HSE06 single point (24 atoms, 24 k-points): 26 s on 16 vCPUs (AMD EPYC).", "Our DFT code, r²SCAN single point with band energies (24 atoms, 90 k-points, bands at 4 k-points): 14 s on 4 vCPUs (Intel Xeon).", "Our DFT code, r²SCAN DFPT Γ-point phonons, permittivity and Born charges with their ground state (24 atoms, 36 k-points, further k-points of its own for the field's response): 46 s on 16 vCPUs (AMD EPYC).", "pydefect, finite-size charge corrections, 25 runs: 2 to 3 s each on 4 vCPUs, summing to 65 s.", "Its runs, timed or not, include those on the perfect crystal, and any on an element, but not those behind its hull of competing phases."]}}